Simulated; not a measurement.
{"formula": "C32H28N6NiO4", "space_group": "P-1", "property": "magnetic ground state among collinear orders", "method": {"name": "r²SCAN+rVV10", "program": "dft", "known_error": "On insulators without a U in our tests, it told rightly whether a magnet has a net moment or is an antiferromagnet in 124 of 135, missed measured ordered moments by 0.4 μB on average, and gave an order to 9 of 22 that really have none. Its competing phases and elements may have used any of our builds. Put on one zero, their energies agreed within 0.13 meV per atom in nine of ten, but about one magnetic run in fifty ended in another state."}, "notes": ["The moments are spins alone, and a site's is that within a sphere whose radius is about 0.4 of its atom's shortest bond.", "A label such as N1 counts that element's sites, in the structure's order.", "Without a U, the gap in r²SCAN+rVV10 of a compound with moments on an open d shell can be several times too narrow."], "caution": "Some of these results are doubtful; see the notes after them.", "structure": {"cell": {"a": 6.077, "b": 7.167, "c": 15.834, "alpha": 99.79, "beta": 99.19, "gamma": 94.06}, "sites": [["N", "2i", 0.1658, 0.2155, 0.0946], ["N", "2i", 0.1751, 0.7553, 0.0798], ["N", "2i", 0.4535, 0.4308, 0.1463], ["H", "2i", 0.0263, 0.9137, 0.5733], ["H", "2i", 0.0967, 0.6595, 0.3003], ["H", "2i", 0.1575, 0.3789, 0.5277], ["H", "2i", 0.2371, 0.234, 0.3477], ["H", "2i", 0.2003, 0.8389, 0.4507], ["H", "2i", 0.2357, 0.4212, 0.7947], ["H", "2i", 0.2684, 0.8636, 0.8812], ["H", "2i", 0.2636, 0.5634, 0.6768], ["H", "2i", 0.2708, 0.5015, 0.9085], ["H", "2i", 0.3998, 0.2865, 0.0147], ["H", "2i", 0.4134, 0.036, 0.6482], ["H", "2i", 0.4049, 0.302, 0.8657], ["H", "2i", 0.4283, 0.178, 0.4628], ["H", "2i", 0.4669, 0.9928, 0.1981], ["Ni", "1a", 0, 0, 0], ["C", "2i", 0.0018, 0.199, 0.2282], ["C", "2i", 0.0675, 0.183, 0.3154], ["C", "2i", 0.081, 0.9007, 0.6405], ["C", "2i", 0.1614, 0.2816, 0.1815], ["C", "2i", 0.2158, 0.8724, 0.8134], ["C", "2i", 0.2591, 0.6498, 0.3383], ["C", "2i", 0.298, 0.9694, 0.6823], ["C", "2i", 0.3182, 0.7513, 0.4228], ["C", "2i", 0.3204, 0.3687, 0.5653], ["C", "2i", 0.3403, 0.4197, 0.2142], ["C", "2i", 0.3425, 0.3085, 0.0763], ["C", "2i", 0.3532, 0.44, 0.8556], ["C", "2i", 0.3644, 0.9542, 0.7688], ["C", "2i", 0.3793, 0.4719, 0.6497], ["C", "2i", 0.4093, 0.5357, 0.3013], ["C", "2i", 0.4718, 0.2575, 0.5288], ["O", "2i", 0.0105, 0.1841, 0.9115], ["O", "2i", 0.267, 0.8326, 0.0262]], "relaxed_in": "r²SCAN+rVV10", "starting_structure": "a measured one from the Crystallography Open Database"}, "values": {"magnetic_order": "ferromagnetic", "kind_of_order_is_decided_in_this_method": false, "net_moment_μB_per_formula_unit": 2.0, "magnetisation_T": 0.035, "site_moments_μB": {"N1": 0.04, "Ni": 1.61, "O1": 0.05, "O2": 0.05}, "list_of_orders": [{"order": "spins opposed in all of the Ni–Ni pairs at 6.08 Å, none at 7.17 Å and all at 15.83 Å", "energy_meV_per_magnetic_atom": -0.1}, {"order": "spins opposed in all of the Ni–Ni pairs at 6.08 Å, none at 7.17 Å and none at 15.83 Å", "energy_meV_per_magnetic_atom": -0.1}, {"order": "spins opposed in all of the Ni–Ni pairs at 6.08 Å, all at 7.17 Å and none at 15.83 Å", "energy_meV_per_magnetic_atom": -0.1}, {"order": "spins opposed in all of the Ni–Ni pairs at 6.08 Å, all at 7.17 Å and all at 15.83 Å", "energy_meV_per_magnetic_atom": -0.1}, {"order": "parallel spins", "energy_meV_per_magnetic_atom": 0}]}, "ground_state": {"method": "r²SCAN+rVV10", "program": "dft", "energy_above_hull_meV_per_atom": 264}, "notes_on_the_results": {"notes": ["By their coarse meshes of k-points, the list's energies can be several meV off.", "The lowest orders that were compared lie within 1 meV per magnetic atom of each other, so in this method the crystal would order only below about 10 K, if at all, unless other pairs of spins couple more strongly.", "The magnetic order is undecided, since the lowest states are too close to rank with confidence. One of them has opposed spins and no net moment, and the values are for another.", "No state is clearly lower than this one, of those found from nine collinear starts. The list's distances and energies, per Ni, are from rougher runs with fewer k-points, on the structure relaxed from parallel spins. With the full k-points, and relaxed only where that promised a gain, the best other state lies 0.1 meV per Ni lower. That is so slight that parallel spins are shown by convention. The list leaves out further states, from 0.0 up.", "Other spin states of Ni were relaxed from the one that is given, of a net 2 μB per Ni, with any net moment held. They kept its symmetry, so another distortion could lower them. The state without spin polarisation lies 151 meV per Ni higher."]}}